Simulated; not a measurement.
{"formula": "Mn2FeSnN", "space_group": "P4/mmm", "property": "magnetic ground state among collinear orders", "method": {"name": "r²SCAN", "program": "dft", "known_error": "On metals of V to Ni other than oxides and halides in our tests, it told rightly whether a magnet has a net moment or is an antiferromagnet in 82 of 96, made strong magnets' net moments 14% too large on average, and gave moments to 13 of 22 that have no magnetic order. Its competing phases and elements may have used any of our builds. Put on one zero, their energies agreed within 0.13 meV per atom in nine of ten, but about one magnetic run in fifty ended in another state."}, "notes": ["The moments are spins alone, and a site's is that within a sphere whose radius is about 0.4 of its atom's shortest bond.", "The values with spin–orbit coupling rest on a further run, with no atom moved and the spins started along c. All the others leave it out.", "Moments that are too large can reverse the polarisation's sign, as they do in iron.", "In our tests r²SCAN made most magnetic metals' net moments too large, a few by over half. A weak moment can be several times too large, and even a large one may not be real.", "r²SCAN's large moments on Mn made several metals' volumes over 5% too large in our tests.", "r²SCAN puts the magnetic metals Cr, Fe and Co too low in energy beside many of their compounds, so this crystal's energy above the hull may be too high."], "caution": "Some of these results are doubtful; see the notes after them.", "structure": {"cell": {"a": 4.128, "c": 3.877}, "sites": [["Mn", "2e", 0, 0.5, 0.5], ["Fe", "1a", 0, 0, 0], ["Sn", "1c", 0.5, 0.5, 0], ["N", "1b", 0, 0, 0.5]], "relaxed_in": "r²SCAN", "starting_structure": "a calculated one from the Alexandria database"}, "values": {"magnetic_order": "ferrimagnetic", "kind_of_order_is_decided_in_this_method": false, "net_moment_μB_per_formula_unit": 2.65, "magnetisation_T": 0.47, "site_moments_μB": {"Mn": [3.16, -3.16], "Fe": 2.44, "N": 0.03}, "spin_polarisation_at_fermi_level_percent": -11, "with_spin_orbit": {"sizes_of_spin_moments_μB": {"Mn": 3.16, "Fe": 2.46}, "net_spin_moment_μB_per_formula_unit": 2.68}, "without_it_on_the_same_k_points": {"sizes_of_spin_moments_μB": {"Mn": 3.16, "Fe": 2.46}, "net_spin_moment_μB_per_formula_unit": 2.68}, "list_of_orders": [{"order": "the ground state's order (spins opposed in half of the Fe–Mn pairs at 2.84 Å, all of the Mn–Mn pairs at 2.94 Å, none at 3.86 Å, none of the Fe–Fe pairs at 3.86 Å and none of the bridged Mn–Mn pairs at 4.15 Å)", "energy_meV_per_magnetic_atom": -144}, {"order": "spins opposed in half of the Fe–Mn pairs at 2.84 Å, half of the Mn–Mn pairs at 2.94 Å, all at 3.86 Å, all of the Fe–Fe pairs at 3.86 Å and all of the bridged Mn–Mn pairs at 4.15 Å", "energy_meV_per_magnetic_atom": -92}, {"order": "spins opposed in half of the Fe–Mn pairs at 2.84 Å, half of the Mn–Mn pairs at 2.94 Å, none at 3.86 Å, none of the Fe–Fe pairs at 3.86 Å and all of the bridged Mn–Mn pairs at 4.15 Å", "energy_meV_per_magnetic_atom": -36}, {"order": "Fe opposed to Mn (spins opposed in all of the Fe–Mn pairs at 2.84 Å, none of the Mn–Mn pairs at 2.94 Å, none at 3.86 Å, none of the Fe–Fe pairs at 3.86 Å and none of the bridged Mn–Mn pairs at 4.15 Å)", "energy_meV_per_magnetic_atom": -4.8}, {"order": "parallel spins", "energy_meV_per_magnetic_atom": 0}]}, "ground_state": {"method": "r²SCAN", "program": "dft", "energy_above_hull_meV_per_atom": 95}, "notes_on_the_results": {"notes": ["By their coarse meshes of k-points, the list's energies can be several meV off.", "The polarisation is averaged over about 0.1 eV, and is negative since it favours the minority spin.", "The magnetic order is undecided, since most of the net moment is that of Fe spins, alone or in chains or layers, on which the other spins' couplings largely cancel, and no order was obtained that differs only in that these alternate. The values are for the one that ends lowest. Spins are opposed in half of the Fe–Mn pairs at 2.83 Å and in all of the Mn–Mn pairs at 2.92 Å. The pairs that N bridges at over 140° are Fe–N–Fe at 3.88 Å (180°), all parallel; and Mn–N–Mn at 4.13 Å (180°), all parallel.", "This is the lowest state found from 14 collinear starts. The list's distances and energies, per Mn or Fe atom, are from rougher runs with fewer k-points, on the structure relaxed from parallel spins. With the two compared states relaxed and with the full k-points, this state lies 146 meV per Mn or Fe atom below parallel spins. The list leaves out further states, from −10.2 up.", "In its magnetic order, a distortion strains the crystal by up to 0.8%, which is averaged out in the structure that is given. Before that averaging, half of Mn has 2 N at 2.05 Å and half has 2 N at 2.08 Å."]}}